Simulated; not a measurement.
{"formula": "Ca3Ga2P4", "space_group": "C2/c", "property": "point defect", "of": {"defect": "Eu on Ca's site", "site": ["Ca", "4e", 0, 0.1004, 0.25]}, "method": {"name": "r²SCAN supercell at one k-point, searched from several starting structures in PBEsol, corrected for its size, and set against HSE06's band edges", "program": "VASP 6.6.1, with our DFT code for the band edges and the permittivity, and pydefect 0.10.1 for the correction", "known_error": "Levels of a 4f shell weren't checked against measurement, but in r²SCAN Eu's lay 1.1 and 2.9 eV nearer the valence band, in two crystals, than an empirical model of spectra puts them; formation energies were 0.5 eV off for Schottky and Frenkel pairs, nearly all in halides, and a like calculation of neutral oxygen vacancies was 0.8 eV off."}, "notes": ["Where Eu has a partly filled d or f shell, its levels are less sure, since r²SCAN misplaces such a shell. Spin–orbit coupling is left out, though it is strong in the f shell of Eu.", "The remaining notes are on the crystal's structure and ground state.", "The gap in r²SCAN is typically 20 to 30% too narrow, by our tests."], "caution": "Some of these results are doubtful; see the notes after them.", "values": {"host_band_gap_eV": 1.69, "stable_charges": [1, 0], "transition_levels": [{"charges": "+1/0", "above_valence_band_eV": 0.17, "below_conduction_band_eV": 1.51}], "formation_energy_with_fermi_level_at_valence_band_top_eV": {"+2": 0.77, "+1": -0.06, "0": 0.11, "-1": 1.91}, "formation_energy_with_fermi_level_in_mid_gap_eV": 0.11, "growth_for_these_energies": {"favours_the_defect": "most", "chemical_potentials_from_elements_at_0_K_eV": {"Eu": -2.0, "Ca": -1.95}, "in_equilibrium_with": ["solid Eu₃Ga₂P₄ from the Materials Project"]}, "unpaired_electrons": {"+1": 6, "0": 7}, "capture_of_a_carrier": {"charge_before": 1, "captures": "electron", "zero_phonon_line_eV": 1.51, "relaxation_energy_eV": 0.14, "mean_phonon_energy_meV": null, "huang_rhys_factor": null, "classical_barrier_to_nonradiative_capture_eV": null, "emission_peak_if_radiative_eV": 1.38, "emission_width_at_300_K_eV": 0.2}}, "structure": {"cell": {"a": 12.619, "b": 9.851, "c": 6.454, "beta": 91.02}, "sites": [["Ca", "4e", 0, 0.1004, 0.25], ["Ca", "8f", 0.1215, 0.3728, 0.9759], ["Ga", "8f", 0.2026, 0.1213, 0.5918], ["P", "8f", 0.1141, 0.3279, 0.4785], ["P", "8f", 0.1539, 0.088, 0.9382]], "relaxed_in": "r²SCAN", "starting_structure": "a calculated one from the Materials Project"}, "ground_state": {"method": "r²SCAN", "program": "our DFT code", "energy_above_hull_meV_per_atom": 0, "magnetic_order": "none"}, "notes_on_the_results": {"notes": ["Charges from +3 to −1 were calculated, in a supercell of 54 atoms whose images lie 9.9 Å apart. There, at one mean-value k-point, away from Γ, VASP relaxed 16 defect structures with PBEsol, and then, with r²SCAN, the best at each charge that the defect held. A relaxation stops, often at its first step in the second functional, once it is predicted to gain under 4 meV more in the first or 8 meV in the second, and that gain is counted. One that runs out of steps may have up to 50 meV left. The size correction (after Kumagai and Oba) uses a static permittivity of 15 to 24 by axis. Of two sites it is on the one that is lowest at a charge of +1, by 0.02 eV in PBEsol. Its other charges were started only there, and on another site its levels may differ.", "Aligned by the mean electrostatic potential, HSE06's valence-band top lies 0.22 eV below r²SCAN's, and its conduction-band bottom 0.15 eV above r²SCAN's, whose gap is 1.31 eV with the supercell's settings. Unless it is said below, a deep level stays put while those edges move, so its depth changes by that edge's shift.", "No negative state was found to be stable in the gap (though the crossing (0/−1) lies only 0.11 eV inside the conduction band).", "At a charge of +1, with six unpaired electrons and 94% of the atoms' spin on one Eu, it has 6 P at 2.84 to 3.00 Å and 2 Ga at 3.37 Å, where Ca had 6 P at 2.82 to 3.03 Å and 2 Ga at 3.35 Å. At a charge of 0, with seven unpaired electrons and 98% of the atoms' spin on one Eu, it has 6 P at 2.87 to 3.07 Å and 2 Ga at 3.37 Å, where Ca had 6 P at 2.82 to 3.03 Å and 2 Ga at 3.35 Å.", "At a charge of +1 the defect can capture an electron from the conduction-band bottom, which frees 1.51 eV. The atoms then move, by 1.1 amu^½ Å in mass-weighted distance, and give 0.14 eV to phonons, so the emission peaks at 1.38 eV. Of that relaxation, 0.08 eV is the correction for the cell's size, mostly for the ions' polarisation beyond it. The motion and its forces are only those within the cell. They relax too little within the cell for the phonons' energy to be told from noise, but by a classical estimate the band is 0.20 eV wide at half its height at 300 K. As it came, that energy is 31 meV, for a Huang–Rhys factor of 4.3, which is only for information. The two states' parabolas cross 3.5 eV up, which is the classical barrier to capture without light. Any error in HSE06's gap passes into these energies. This isn't the light of a transition within Eu's own d or f shells, which wasn't calculated. With so little relaxation the barrier can't be told from noise either. In our tests in GaN, this method's emission peaks were 0.15 to 0.9 eV too low.", "With the Fermi level less than 0.06 eV above the valence-band top its energy is below zero, so it would form until it had pushed the Fermi level back.", "At a charge of +2 and −1, where it isn't stable, the last carriers may be the band's own, which only so small a cell holds near the defect. The level (+1/0) lies inside r²SCAN's own valence band, and would leave the gap if it moved with that edge to HSE06's. Each charge's spin was set by Hund's rule. Only the nearest neighbours are listed, so longer bonds may be left out."]}, "run_times": {"this_property": ["Our DFT code, r²SCAN single point (18 atoms, 24 k-points): 9 s on 4 vCPUs (AMD EPYC).", "Our DFT code, HSE06 single point with band energies (18 atoms, 50 k-points, bands at 3 k-points): 3.1 min on 32 vCPUs (AMD EPYC).", "Our DFT code, r²SCAN single point with band energies (18 atoms, 50 k-points, bands at 4 k-points): 15 s on 4 vCPUs (AMD EPYC).", "Our DFT code, r²SCAN DFPT Γ-point phonons, permittivity and Born charges with their ground state (18 atoms, 72 k-points, further k-points of its own for the field's response): 3.2 min on 16 vCPUs (AMD EPYC).", "pydefect, finite-size charge corrections, 18 runs: 2 to 3 s each on 4 vCPUs (Intel Xeon), summing to 37 s.", "Its runs, timed or not, include those on the perfect crystal, and any on an element, but not those behind its hull of competing phases."]}}